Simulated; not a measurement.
{"formula": "Ta2RhAl3", "space_group": "P6_3/mmc", "property": "orbital make-up of the electronic states", "method": {"name": "r²SCAN, with Löwdin's projections of the states", "program": "our DFT code", "known_error": "In our tests on 61 crystals, our DFT code and VASP agreed within 0.05 eV on a centre and 1 point on a share nine times in ten, but another choice of orbitals often changes a share by 10 to 60% of itself, and typically moves a centre by 0.1 eV, or by 0.3 for an early metal's d and 0.7 for a metal's p."}, "notes": ["Our DFT code projects the states on free atoms' orbitals, made orthogonal by Löwdin's method, and our own script averages over energy, so counts and shares are approximate.", "A shell's centre is the mean energy of the middle 80% of its filled states, over all its element's atoms, and its marks are the means around their 10% and 90% points. Its count includes its share of the bonds, so a formally empty shell has one too.", "Energies are from the Fermi level, and states are counted down to −12 eV, or −17 for Ta 5d and Al 3p. A shell may have gaps between its marks, so its centre is a mean and needn't be a level. Weight in a distant band can pull a mark far out, and the centre too.", "Densities of states are of both spins, and are converged to about 5%, except beside narrow peaks and in dips. Those at the Fermi level are averaged over about 0.1 eV, so beside a steep edge they take in its tail.", "The rest of the states lies in shells that aren't named, such as most elements' outer s, or in no orbital, as between the atoms. Most metals' empty p shells aren't projected on, so their neighbours' counts and shares take in part of that weight.", "These states are calculated without spin–orbit coupling, which would split Ta 5d."], "values": {"filled_shells": {"Ta 5d": {"electrons_per_atom": 4.0, "centre_eV": -1.85, "lower_mark_eV": -5.0, "upper_mark_eV": -0.3}, "Rh 4d": {"electrons_per_atom": 8.4, "centre_eV": -3.13, "lower_mark_eV": -5.0, "upper_mark_eV": -1.1}, "Al 3p": {"electrons_per_atom": 2.3, "centre_eV": -3.73, "lower_mark_eV": -7.6, "upper_mark_eV": -0.9}}, "states_at_the_fermi_level_per_eV_per_atom": 0.56, "mean_states_per_eV_per_atom_in_ranges_from_the_fermi_level": {"−1.5 to 0 eV": 0.79, "−0.3 to 0 eV": 0.65, "0 to 0.3 eV": 0.44, "0 to 1.5 eV": 0.35}, "shares_at_the_fermi_level_percent": {"Ta 5d": 58, "Rh 4d": 21, "Al 3p": 15, "the rest": 6}, "states_at_the_fermi_level_per_eV_per_atom_of_its_element": {"Ta 5d": 0.98, "Rh 4d": 0.7, "Al 3p": 0.16}}, "structure": {"cell": {"a": 5.148, "c": 7.953}, "sites": [["Ta", "4f", "1/3", "2/3", 0.0705], ["Rh", "2a", 0, 0, 0], ["Al", "6h", 0.8304, 0.6608, 0.25]], "relaxed_in": "r²SCAN", "starting_structure": "a calculated one from the Alexandria database"}, "ground_state": {"method": "r²SCAN", "program": "our DFT code", "energy_above_hull_meV_per_atom": 0, "magnetic_order": "none"}, "notes_on_the_results": {"notes": ["Within 1.5 eV of the Fermi level the density of states, per eV and atom and averaged over about 0.1 eV, is highest (1.03) at −0.60 eV. It stays above half of that from −2.08 to +0.08 eV, which reaches beyond those 1.5 eV. Within 1.5 eV of the Fermi level it is lowest (0.24) at +1.10 eV."]}, "run_times": {"this_property": ["Our DFT code, r²SCAN single point with density of states (12 atoms, 320 k-points, 2,025-point k-mesh for the density of states): 16 s on 16 vCPUs (AMD EPYC)."]}}